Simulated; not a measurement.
{"title": "A matched pair for the selective deposition of Ru: RuCp₂, with no inhibitor, on Ru(0001) and on ZnO", "precursor": "RuCp₂ [bis(cyclopentadienyl)ruthenium]", "co-reactant": "H₂ [hydrogen]", "series": ["Selective deposition: each precursor, with no inhibitor, on two surfaces. The first is bare Ru(0001), and the second is hydroxylated wurtzite ZnO(0001), with 5.6 bridging OH per nm²", "Selective deposition: RuCp₂ [bis(cyclopentadienyl)ruthenium], with no inhibitor, on two surfaces. The first is bare Ru(0001), and the second is each member in turn"], "method": "Plane-wave PAW DFT, on periodic slabs. Learned potentials quenched any glass and proposed the poses and paths, and r²SCAN+rVV10 refined the lowest, so it gives the structures, bond lengths and charges. The other functionals' energies are single points on those structures, with hybrids only where the slab has a gap. A lower pose or path may exist, and only a few sorts of first reaction were searched.", "known_errors": "Such calculations failed our test of whether they predict a measured selectivity. A kinetic rule, which we fixed beforehand, turned their energies into a call of growth on one surface, on the other, or with no selectivity. It was right for 22 of 50 published cases (44%), where always saying “no selectivity” is right for 25. Of the 25 selective cases it got 6 and had 3 backwards, and it called 9 of the other 25 selective. Where all the functionals agreed it was right for 19 of 38. On 24 further cases it got 11, as does that same guess. This tests the slabs, the energies and that rule together, and says nothing of any one energy's accuracy. The simpler comparisons of rates that are given here weren't tested themselves, and neither they nor the methods' agreement should be read as a forecast of whether or where a film grows. Each surface is one small, ideal patch, which is taken to stay as it is. A rate is that of the most reactive site that was found, however scarce, so a face with few such sites can seem as reactive as one with many. Steps, grain boundaries, dirt, later reactions, the precursor's decomposition in the gas and the growth of nuclei are left out, so a ratio of first steps' rates isn't a film's selectivity. This method's transition states missed our check against measurements: r²SCAN+rVV10 put 18 of 19, mostly of small molecules on silicon and metals, lower against the gas than experiments do, and was off by 0.38 eV on average (76% of their mean size, or 3.7 decades in a rate at 250 °C), and rev-vdW-DF2 by 0.30 eV (59%). A second check judged r²SCAN+rVV10's mean errors by pass marks that we fixed beforehand. Its measurements are mostly of small molecules, and its desorptions mostly of weakly bound ones, near 200 K. The 55 free-energy barriers to desorption from metals were 22% off, mostly too high, which passes, but is no better than guessing one value for all (rev-vdW-DF2 was 30% off, mostly too low, and misses). Without Au and Ag r²SCAN+rVV10's error is 32%, which would miss. The 31 on bare oxides and graphite were 18% off, which passes (rev-vdW-DF2 was 29% off, and misses). The 20 prefactors of desorption were 1.5 decades off, mostly too high, which only just passes, but is no better than guessing one value for all. The 16 free-energy barriers to a first reaction on metals were 26% off, mostly too low, which misses (rev-vdW-DF2 was 26% off, mostly too low, and misses). The 14 free-energy barriers to a layer's decomposition on metals were 51% off, mostly too high, which misses, and is no better than guessing one value for all (rev-vdW-DF2 was 50% off, and misses). The worst was four times too high, in a perfect layer that left its fragments no free site, and 3 more layers gave no value. The 10 chances that a precursor reacts at a collision were 4.2 decades off, too high in 8, which misses, and is no better than guessing one value for all (rev-vdW-DF2 was 4.0 decades off, too high in 8, and misses). About half of those references are our estimates from the dose that saturates a face, whereas the calculation is for its best site. The 12 chances that H₂ or CH₄ reacts at a collision with a metal were 1.6 decades off, too high in 12, which passes (rev-vdW-DF2 was 1.0 decades off, too high in 10, and passes). The 43 full layers' densities were 27% off, which misses. On metals the outcome was right for 42 of 43 molecules that react on heating, and 18 of 27 that leave whole, which misses. Another 5 of its slowest cases hadn't ended. No rate was checked for a precursor of Mo, Ru or Hf, on a native oxide, or for any precursor on a layer.", "definitions": "Energies are electronic ones, in eV, with no zero-point term. A binding energy, a top and a reaction energy count from the surface and the molecule apart, and are negative where they lie lower. A reaction's top is its highest saddle, or what stands in for one, and its products may lie higher still. Its barrier is that top above the whole molecule's bound state, as it's given. No barrier was searched between that state and the gas or a path's start, so the desorption barrier is taken as the binding's size. A reaction's values are those of the site where its path was followed, and its product may lie lower at another. A table of the fastest reaction's rates takes each method's own fastest at each temperature. A star marks what is bound to the surface, and ·H a molecule or ligand that has taken up a hydrogen.", "rates": {"about": "Rates are by transition-state theory, from each named method's energies on r²SCAN+rVV10's structures, with a value for each temperature. The spread is the range of the methods' logarithms. rev-vdW-DF2 and optB88-vdW are close kin, so their agreement shows little. Gases are ideal, with their translation, rigid rotation, symmetry number and spin. Calculated vibrations are r²SCAN+rVV10's harmonic ones, of the whole molecule and of the surface's light atoms that it engages. A small imaginary one counts as real, and any under 50 cm⁻¹ is raised to that. Estimated vibrations come from a rule of ours, which turns a gas's rigid motions into soft vibrations and is fitted to calculated ones, so their prefactors are only typical ones. On 919 calculated states, most of them outside that fit, it misses the free energy's thermal part by 12% on average (about 13-fold in a rate at 280 °C), and by far more with bulky ligands, so it's shifted to match a like calculated state where there is one. Every site is taken to cover 0.2 nm², to match the calculated one, to ignore its neighbours and to trap each molecule that strikes it while it's empty. Desorption follows from that by detailed balance. “At once” marks a constant over kT/h, about 10¹³ s⁻¹, where this theory fails and no spread is given. A reaction's rate is how fast an unreacted site is converted for good, if that were its only reaction. A product can fall back until its by-product leaves, or until a further step uses it up, which is assumed to take a second. Only the time that a site spends unreacted is counted, so a rate can exceed that step's. An H atom that splits off an arriving molecule on a metal is assumed not to return. The rate includes the wait for a molecule, so it can't exceed the collisions, and methods that all reach that limit may still differ on the barrier. Tunnelling, other conformers and a weakly bound molecule's free gliding are left out, so the spread isn't the whole error. These are single steps on an ideal face, and not rates of growth.", "celsius": [150, 250, 350], "pressures_Pa": {"precursor": 10, "co-reactant": 100}}, "surfaces": {"Ru(0001)": {"is": "bare Ru(0001)", "work_function_eV": {"r²SCAN+rVV10": 5.15}}, "ZnO": {"is": "hydroxylated wurtzite ZnO(0001), with 5.6 bridging OH per nm²", "note": "The slab is undoped, so the field of the crystal's spontaneous polarisation isn't screened by carriers.", "slab's_band_edges_from_the_vacuum_eV": {"r²SCAN+rVV10": {"highest_filled": -4.23, "lowest_empty": -2.67}, "HSE06-D3(BJ)": {"highest_filled": -4.99, "lowest_empty": -2.13}}}}, "precursor_on_the_clean_surfaces": {"Ru(0001)": {"cell": "1.01 nm², 64 atoms before the gas, 3×3 k-points and 510 eV", "doubts": ["Some of these results are doubtful; see the notes after them."], "whole_molecule": {"held_by": "3 bonds between its Ru and the face's Ru and 6 bonds between its C and the face's Ru", "shortest_distances_Å": {"its Ru to the face's Ru": 2.47, "its C to the face's Ru": 2.13}, "its_most_stretched_bond": "Ru–C, by 111%", "bader_charge_of_the_bound_molecule_e": -0.47, "binding_energy_eV": {"r²SCAN+rVV10": -2.71, "rev-vdW-DF2": -2.33, "optB88-vdW": -2.21, "spread": "0.50 eV (18%)"}, "vibrations": "calculated"}, "fastest_reaction_by_r²SCAN+rVV10_at_250_C": {"equation": "RuCp₂ → C₁₀H₉Ru* + H*, by C–H scission", "doubts": ["Some of these results are doubtful; see the notes after them."], "sort": "scission of one of its C–H bonds", "lengths_at_its_top_Å": {"C–H, parting": 1.55}, "bader_charge_of_the_gas's_atoms_at_its_end_e": -0.76, "vibrations": "calculated", "log10_prefactor_per_second_at_250_C": 12.5, "notes_on_the_results": {"doubts": ["By r²SCAN+rVV10 at 250 °C its H could return within a second, so its rate holds only if that H is carried off."]}}, "log10_rate_of_the_fastest_reaction_per_site_per_second": {"r²SCAN+rVV10": [4.2, 4.2, 4.1], "rev-vdW-DF2": [4.2, 4.2, 4.1], "optB88-vdW": [4.2, 4.2, 4.1], "spread": [0.0, 0.0, 0.0]}, "notes_on_the_results": {"doubts": ["The bound molecule comes within 2.9 Å of its periodic image, so its energy includes that contact.", "The bound molecule has a bond far longer than in the gas (Ru–C, by 111%), so it's only loosely called whole. Its binding, and the barriers that count from it, are those of a molecule that has already opened or partly come apart."]}}, "ZnO": {"cell": "1.08 nm², 114 atoms before the gas, 1×1 k-points and 540 eV", "whole_molecule": {"held_by": "no bond or hydrogen bond, going by distances", "shortest_distances_Å": {"its H to the face's Zn": 2.68}, "bader_charge_of_the_bound_molecule_e": -0.02, "binding_energy_eV": {"r²SCAN+rVV10": -0.81, "rev-vdW-DF2": -0.57, "optB88-vdW": -0.79, "HSE06-D3(BJ)": -0.83, "ωB97M-V": -0.82, "spread": "0.26 eV (32%)"}, "vibrations": "calculated", "desorption": {"log10_prefactor_per_second_at_250_C": 16.1, "log10_rate_constant_per_second": {"r²SCAN+rVV10": [7.7, 9.3, 10.4], "rev-vdW-DF2": [10.5, 11.6, 12.3], "optB88-vdW": [7.9, 9.5, 10.5], "HSE06-D3(BJ)": [7.4, 9.1, 10.2], "ωB97M-V": [7.6, 9.2, 10.3], "spread": [3.1, 2.5, 2.1]}}}, "fastest_reaction_by_r²SCAN+rVV10_at_250_C": {"equation": "RuCp₂ → Ru(C₅H₅)* + C₅H₅*", "doubts": ["Some of these results are doubtful; see the notes after them."], "sort": "scission of its Ru–C₅H₅ bond", "lengths_at_its_top_Å": {"Ru–C, parting": 4.6, "Ru–O, forming": 2.02, "C–Zn, forming": 2.64}, "bader_charge_of_the_gas's_atoms_at_its_end_e": 0.04, "vibrations": "calculated and estimated", "log10_prefactor_per_second_at_250_C": 11.5, "notes_on_the_results": {"doubts": ["A constrained structure stands in for its transition state, so its rate is rough. By r²SCAN+rVV10 at 250 °C its product mostly falls back, so its rate rests on the assumed further step, and would be higher if that is quicker.", "On its path the molecule comes near its periodic image, so the values include that contact.", "Its reaction energy is that of a lower form of the product, to which no way was calculated."]}}, "log10_rate_of_the_fastest_reaction_per_site_per_second": {"r²SCAN+rVV10": [-9.0, -8.8, -8.2], "rev-vdW-DF2": [-12.4, -11.7, -9.9], "optB88-vdW": [-8.4, -8.8, -7.5], "HSE06-D3(BJ)": [-8.0, -8.6, -9.4], "spread": [4.4, 3.1, 2.4]}, "other_reactions": [{"equation": "O–H* + RuCp₂ → O–Ru(C₅H₅)* + CpH", "r²SCAN+rVV10": {"reaction_energy_with_the_by_product_in_the_gas_eV": 1.47}}]}}, "co_reactant_on_the_clean_surface": {"Ru(0001)": {"cell": "1.01 nm², 64 atoms before the gas, 3×3 k-points and 510 eV", "doubts": ["Some of these results are doubtful; see the notes after them."], "whole_molecule": {"held_by": "2 bonds between its H and the face's Ru", "shortest_distances_Å": {"its H to the face's Ru": 1.7}, "its_most_stretched_bond": "H–H, by 28%", "bader_charge_of_the_bound_molecule_e": -0.07, "binding_energy_eV": {"r²SCAN+rVV10": -0.68, "rev-vdW-DF2": -0.51, "optB88-vdW": -0.43, "spread": "0.25 eV (37%)"}, "vibrations": "calculated", "desorption": {"log10_prefactor_per_second_at_250_C": 14.7, "log10_rate_constant_per_second": {"r²SCAN+rVV10": [7.1, 8.5, 9.5], "rev-vdW-DF2": [9.1, 10.2, 10.9], "optB88-vdW": [10.1, 11.0, 11.6], "spread": [3.0, 2.5, 2.1]}}}, "fastest_reaction_by_r²SCAN+rVV10_at_250_C": {"equation": "H₂ → H* + H*", "doubts": ["Some of these results are doubtful; see the notes after them."], "sort": "scission of its H–H bond", "lengths_at_its_top_Å": {"H–H, parting": 1.17}, "bader_charge_of_the_gas's_atoms_at_its_end_e": -0.56, "barrier_eV": {"r²SCAN+rVV10": 0.02, "rev-vdW-DF2": 0.03, "optB88-vdW": 0.04, "spread": "0.02 eV"}, "top_eV": {"r²SCAN+rVV10": -0.66, "rev-vdW-DF2": -0.48, "optB88-vdW": -0.38, "spread": "0.28 eV (42%)"}, "reaction_energy_eV": {"r²SCAN+rVV10": -1.38, "rev-vdW-DF2": -1.17, "optB88-vdW": -1.04, "spread": "0.34 eV (25%)"}, "vibrations": "calculated", "notes_on_the_results": {"doubts": ["By r²SCAN+rVV10 at 250 °C its H could return within a second, so its rate holds only if that H is carried off."]}}, "log10_rate_of_the_fastest_reaction_per_site_per_second": {"r²SCAN+rVV10": [6.3, 6.2, 6.2], "rev-vdW-DF2": [6.3, 6.2, 6.2], "optB88-vdW": [6.3, 6.2, 6.2], "spread": [0.0, 0.0, 0.0]}, "notes_on_the_results": {"doubts": ["The bound molecule has a bond far longer than in the gas (H–H, by 28%), so it's only loosely called whole."]}}}, "comparison": {"about": "These are calculated steps on ideal slabs, and no forecast of whether or where a film grows, even where the methods agree. A rule that we built on such steps called 22 of 50 published cases of selective deposition rightly (44%), where always saying “no selectivity” gets 25. What follows comes from the same states as the rates above. The precursor's uptake is how often an empty site gains it for at least a second. Where the bound molecule stays that long, every collision is assumed to count, less any that a calculated saddle before that state turns back. Otherwise it's the collisions times the chance of its likeliest reaction that leaves its central atom there. It has a range where a product can fall back or carry that atom off, or where the whole molecule, if it ignored its neighbours, would fill most sites but leaves within a second, as the further step that uses that state up takes a second or no time. Where r²SCAN+rVV10 has a by-product leave within that second, its calculated exit is the further step, and gives no range.", "log10_of_the_precursor's_uptake_on_Ru(0001)_over_that_on_ZnO": {"r²SCAN+rVV10": [13.2, "11.6 to 13.0", "10.4 to 12.4"], "rev-vdW-DF2": [16.7, "14.2 to 15.9", "12.7 to 14.0"], "optB88-vdW": [12.6, "10.9 to 13.0", "9.9 to 11.6"], "spread": [4.1, 3.3, 2.8]}, "at_250_C": "By r²SCAN+rVV10, on Ru(0001) the precursor binds by 2.7 eV and stays, and is assumed to be taken up at every collision, which is an upper limit, as any barrier on its way in is left out. On Ru(0001) its bound state already has a bond far longer than in the gas, and so is partly reacted. On ZnO the precursor is taken up by reacting (RuCp₂ → Ru(C₅H₅)* + C₅H₅*), at very roughly 10^-9 s⁻¹, or at very roughly 10^-7 s⁻¹ if that product, which can fall back, is used up at once. On ZnO the top is no saddle, so the rate is rough. Its calculated uptake is at least tenfold faster on Ru(0001) by all 3 methods."}}